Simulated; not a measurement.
{"formula": "FeNi3", "space_group": "Pm-3m", "property": "the elastic constants, and the bulk, shear and Young's moduli", "method": {"name": "small strains, starting from the crystal as relaxed in optB86b-vdW", "program": "VASP 6.6.1", "run_in": "optB86b-vdW", "as_run": ["VASP strained the relaxed crystal, in optB86b-vdW."], "in_general": "The cell is strained slightly along each independent direction, its atoms are relaxed, and the elastic constants are read from the stresses, in the ground state's own method and magnetic order. The moduli are Hill's means for a dense polycrystal at 0 K. They say how a perfect crystal gives at first, and nothing of when it yields or breaks. Our DFT code, VASP or ABINIT gives the forces and stresses, and our own scripts fit the constants to them. Outside our DFT code they also relax the atoms, and they correct VASP's stress for its cutoff."}, "notes": ["VASP strained the relaxed crystal, in optB86b-vdW."], "structure": {"cell": {"a": 3.514}, "sites": [["Fe", "1a", 0, 0, 0], ["Ni", "3c", 0, 0.5, 0.5]], "relaxed_in": "optB86b-vdW", "starting_structure": "a measured one from the Crystallography Open Database"}, "values": {"bulk_modulus_in_GPa": 210, "shear_modulus_in_GPa": 102, "Young's_modulus_in_GPa": 263}, "notes_on_the_results": {"notes": ["Elastic constants in GPa (atoms relaxed under strains of about 2%): C₁₁ = 297, C₁₂ = 167, C₄₄ = 137.", "A polycrystal, by Hill's mean: bulk modulus 210 GPa, shear modulus 102 GPa, Young's modulus 263 GPa, Poisson's ratio 0.29."]}, "run_times": {"this_calculation": ["The learned potential PET-OMat, finite-difference Hessian to precondition DFT's relaxation, 3 runs (4 atoms): 1 s each on 4 vCPUs (AMD EPYC), summing to 3 s.", "VASP, optB86b-vdW relaxation in a fixed cell for the elastic constants, 3 runs (4 atoms, 21×21×21 k-mesh, spin-polarised, 1 step): 2.4 to 28 min each on 16 vCPUs, summing to 54 min.", "Together these used 15 vCPU-hours."]}}